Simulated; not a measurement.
{"formula": "MgMn2Fe2(PO4)4", "space_group": "Pm", "property": "Bader charges", "method": {"name": "r²SCAN+U (U = 1.7 eV on Mn and 2.5 eV on Fe), with Bader's analysis of the density", "program": "our DFT code", "known_error": "In our tests on over 100 crystals, our DFT code's and VASP's mean charges of an element differed by 0.01 e in the median, and by about 0.3 e at most, in perchlorates, where our DFT code's match a calculation with all the electrons."}, "notes": ["Sites are numbered by element in the order of the structure's list, and are given only where an element's atoms differ by 0.05 e or more.", "A Bader charge is not an oxidation state: in a salt it's usually smaller, and in an alloy it also counts how the atoms share the space.", "Our own script averages the atoms' charges, and gives any maximum of the density on a bond between two like atoms of a non-metal or metalloid to those atoms.", "Electrons between the atoms, as in an electride, count as an atom's unless the density has a maximum there.", "The remaining notes are on the crystal's structure and ground state.", "r²SCAN+U can choose the wrong magnetic order, or give one to a crystal that really has none."], "caution": "The crystal's structure or ground state is in some doubt; see the notes after the results.", "values": {"mean_charges_e": {"Mg": 1.77, "Mn": 1.71, "Fe": 1.87, "P": 3.87, "O": -1.53}, "charges_of_unlike_sites_e": {"Mn1": 1.6, "Mn2": 1.82, "Fe1": 1.71, "Fe2": 2.03, "O1": -1.54, "O2": -1.59, "O3": -1.61, "O4": -1.5, "O5": -1.47, "O6": -1.51, "O7": -1.52, "O8": -1.48, "O9": -1.6, "O10": -1.49, "O11": -1.51, "O12": -1.49}, "mean_basin_volumes_Å3": {"Mg": 5.4, "Mn": 9.8, "Fe": 8.7, "P": 2.8, "O": 15.1}}, "structure": {"cell": {"a": 4.975, "b": 5.883, "c": 10.087, "beta": 91.06}, "sites": [["Mg", "1a", -0.0008, 0, -0.0027], ["Mn", "1a", 0.4082, 0, 0.8114], ["Mn", "1b", 0.8346, 0.5, 0.7588], ["Fe", "1a", 0.9847, 0, 0.3392], ["Fe", "1b", 0.4659, 0.5, 0.2881], ["P", "1a", 0.5244, 0, 0.1588], ["P", "1a", 0.8416, 0, 0.64], ["P", "1b", 0.0286, 0.5, 0.4584], ["P", "1b", 0.3032, 0.5, 0.9641], ["O", "1a", 0.1397, 0, 0.6636], ["O", "1a", 0.2157, 0, 0.1629], ["O", "1a", 0.6093, 0, 0.0117], ["O", "1a", 0.7602, 0, 0.4959], ["O", "1b", 0.0801, 0.5, 0.6078], ["O", "1b", 0.2845, 0.5, 0.1146], ["O", "1b", 0.5908, 0.5, 0.916], ["O", "1b", 0.7278, 0.5, 0.4305], ["O", "2c", 0.1498, 0.2847, 0.9083], ["O", "2c", 0.1749, 0.2991, 0.3868], ["O", "2c", 0.6543, 0.2057, 0.2298], ["O", "2c", 0.7009, 0.1985, 0.7167]], "relaxed_in": "r²SCAN+U (U = 1.7 eV on Mn and 2.5 eV on Fe)", "starting_structure": "a calculated one from the Alexandria database"}, "ground_state": {"method": "r²SCAN+U", "program": "our DFT code", "energy_above_hull_meV_per_atom": 72, "magnetic_order": "antiferromagnetic", "kind_of_order_is_decided_in_this_method": false}, "notes_on_the_results": {"notes": ["The remaining notes are on the crystal's structure and ground state.", "The magnetic order is undecided, since the lowest states are too close to rank with confidence.", "The ground state's Fermi level lies about 0.3 eV above a gap of about 0.3 eV, with 2 electrons between them for every 50 atoms, and about 0.3 eV below a gap of about 0.7 eV, with 2 holes between them for every 50 atoms.", "The crystal comes out as a metal with its U, which suits insulators: a U favours moments, and an order of charges or orbitals that would open a gap can be missed."]}, "run_times": {"this_property": ["Our DFT code, r²SCAN+U single point with Bader charges (50 atoms, 160 k-points, spin-polarised): 22 min on 16 vCPUs (AMD EPYC)."]}}